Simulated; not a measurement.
{"formula": "V5S4", "space_group": "I4/m", "property": "core-level shift in X-ray photoemission", "of": {"line": "S 2p", "reference": "2H-TaS₂, in space group 194"}, "method": {"name": "r²SCAN without spin–orbit coupling, with a core electron lifted to the Fermi level on one atom in a supercell of 54 atoms, and the valence electrons relaxed (ΔSCF). Our own script subtracts the reference crystal's result", "program": "VASP 6.6.1", "known_error": "Our only tests on magnets were ten lines of Fe, Co, Ni, NiO, Co₃Sn₂S₂, CuBi₂O₄ and VN (to which r²SCAN gives moments), of which divalent Cu's lay 1.5 eV below the measured one, and the others from 0.7 below to 0.4 above, while in ionic oxides without moments most lines were about 1 eV too high."}, "notes": ["The spins were started in the crystal's antiferromagnetic order. The reference, 2H-TaS₂, is calculated with no moments allowed, so any shift includes what the moments themselves do.", "A positive shift is a higher binding energy than the reference's. The initial-state part is from the level's depth in the ground state, and the screening part is positive where the hole is screened less well than in the reference. Satellites, vibrations and surfaces are left out.", "The level's depth is from the crystal's own cell, and the screening part from two runs of the supercell with the same settings, with the hole and without. There the hole's atom is a species of its own, and the others may have softer PAW files.", "The reference was calculated at its measured structure.", "The remaining notes are on the crystal's structure and ground state.", "r²SCAN can give a metal moments that are too large, or that the real one lacks, and can choose the wrong order."], "structure": {"cell": {"a": 9.061, "c": 3.248}, "sites": [["V", "2a", 0, 0, 0], ["V", "8h", 0.3017, 0.3798, 0], ["S", "8h", 0.0641, 0.2697, 0]], "relaxed_in": "r²SCAN", "starting_structure": "a measured one from the Crystallography Open Database"}, "values": {"binding_energy_from_the_fermi_level_eV": 162.75, "binding_energy_shift_eV": 1.94, "initial_state_part_eV": 1.76, "screening_part_eV": 0.18, "counted_from": "the Fermi level", "reference_counted_from": "the Fermi level"}, "ground_state": {"method": "r²SCAN", "program": "our DFT code", "energy_above_hull_meV_per_atom": 96, "magnetic_order": "antiferromagnetic"}, "run_times": {"this_property": ["VASP, r²SCAN ground state with its core levels, 2 runs: 26 s (6 atoms, 900 k-points) and 19 min (18 atoms, 324 k-points, spin-polarised) on 16 vCPUs.", "VASP, r²SCAN ΔSCF core-level binding energy from a ground state and a core-hole run, 2 runs (54 atoms): 13 min (48 k-points) and 55 min (36 k-points, spin-polarised) on 16 vCPUs (Intel Xeon).", "Together these used 24 vCPU-hours.", "Its runs, timed or not, include those on its reference."]}}